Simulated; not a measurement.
{"formula": "Au4Zn2Sn3", "space_group": "C2/m", "property": "orbital make-up of the electronic states", "method": {"name": "r²SCAN, with Löwdin's projections of the states", "program": "our DFT code", "known_error": "In our tests on 61 crystals, our DFT code and VASP agreed within 0.05 eV on a centre and 1 point on a share nine times in ten, but another choice of orbitals often changes a share by 10 to 60% of itself, and typically moves a centre by 0.1 eV, or by 0.3 for an early metal's d and 0.7 for a metal's p."}, "notes": ["Our DFT code projects the states on free atoms' orbitals, made orthogonal by Löwdin's method, and our own script averages over energy, so counts and shares are approximate.", "A shell's centre is the mean energy of the middle 80% of its filled states, over all its element's atoms, and its marks are the means around their 10% and 90% points. Its count includes its share of the bonds, so a formally empty shell has one too.", "In our tests against measurement (in arXiv:1505.05245 and arXiv:2007.11150), r²SCAN put the d states of Zn and Cd 1.6 to 3.2 eV too high.", "Energies are from the Fermi level, and states are counted down to −12 eV, or −17 for Zn 3d, Sn 5s and Sn 5p. A shell may have gaps between its marks, so its centre is a mean and needn't be a level. Weight in a distant band can pull a mark far out, and the centre too.", "Densities of states are of both spins, and are converged to about 5%, except beside narrow peaks and in dips. Those at the Fermi level are averaged over about 0.1 eV, so beside a steep edge they take in its tail.", "The rest of the states lies in shells that aren't named, such as most elements' outer s, or in no orbital, as between the atoms. Most metals' empty p shells aren't projected on, so their neighbours' counts and shares take in part of that weight.", "These states are calculated without spin–orbit coupling, which would split Au 5d and Sn 5p."], "values": {"filled_shells": {"Au 5d": {"electrons_per_atom": 9.7, "centre_eV": -5.0, "lower_mark_eV": -6.6, "upper_mark_eV": -3.6}, "Zn 3d": {"electrons_per_atom": 10.0, "centre_eV": -7.66, "lower_mark_eV": -7.9, "upper_mark_eV": -6.7}, "Sn 5s": {"electrons_per_atom": 1.8, "centre_eV": -6.92, "lower_mark_eV": -9.7, "upper_mark_eV": -1.7}, "Sn 5p": {"electrons_per_atom": 2.7, "centre_eV": -3.4, "lower_mark_eV": -7.3, "upper_mark_eV": -0.5}}, "states_at_the_fermi_level_per_eV_per_atom": 0.33, "mean_states_per_eV_per_atom_in_ranges_from_the_fermi_level": {"−1.5 to 0 eV": 0.36, "−0.3 to 0 eV": 0.34, "0 to 0.3 eV": 0.33, "0 to 1.5 eV": 0.34}, "shares_at_the_fermi_level_percent": {"Sn 5p": 50, "Au 5d": 11, "Sn 5s": 8, "the rest": 31}, "states_at_the_fermi_level_per_eV_per_atom_of_its_element": {"Au 5d": 0.079, "Zn 3d": 0.007, "Sn 5s": 0.081, "Sn 5p": 0.5}}, "structure": {"cell": {"a": 10.808, "b": 4.024, "c": 8.842, "beta": 101.68}, "sites": [["Au", "4i", 0.1175, 0, 0.6063], ["Au", "4i", 0.301, 0, 0.8964], ["Zn", "4i", 0.3616, 0, 0.1965], ["Sn", "2a", 0, 0, 0], ["Sn", "4i", 0.3841, 0, 0.618]], "relaxed_in": "r²SCAN", "starting_structure": "a calculated one from the Alexandria database"}, "ground_state": {"method": "r²SCAN", "program": "our DFT code", "energy_above_hull_meV_per_atom": 104, "magnetic_order": "none"}, "notes_on_the_results": {"notes": ["Within 1.5 eV of the Fermi level the density of states, per eV and atom and averaged over about 0.1 eV, is highest (0.40) at the lower end of that range. Within 1.5 eV of the Fermi level it is lowest (0.31) at +0.45 eV."]}, "run_times": {"this_property": ["Our DFT code, r²SCAN single point with density of states (9 atoms, 400 k-points, 2,592-point k-mesh for the density of states): 60 s on 16 vCPUs (Intel Xeon)."]}}